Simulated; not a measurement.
{"material": "amorphous Al₀.₆Ti₀.₄O₁.₂₄N₀.₃₁ on GaN", "family": "amorphous insulators on GaN and silicon carbide", "design": {"channel": "GaN", "host": "Al", "guest": "Ti", "share": 0.4, "nitrogen": 0.2}, "what": "one periodic stack of amorphous Al₀.₆Ti₀.₄O₁.₂₄N₀.₃₁ and GaN(0001), with two interfaces", "formula": "Al30Ga120Ti20H18N138O67", "method": "Quenched from the melt with the learned potential PET-MAD, and partly relaxed in r²SCAN with the channel's inner planes held. The barriers use this stack's line-up, HSE06 edges for the channel, and dielectric-dependent PBE0 edges for the vibrating glass. The channel is two mirrored halves, whose backs are capped with hydrogen and face each other across a gap.", "check_against_measurements": {"summary": "Barriers for holes were compared with 18 photoemission values from three groups, mostly of simple oxides on GaN. A change of insulator within one group's values was 0.63 eV off, against 1.03 eV for predicting no change, but among the metal oxides alone it was hardly better than predicting no change. Barriers for electrons failed the same check (1.6 eV off, no better than no change), and oxynitrides, the interface's own dipole and the other properties are unchecked.", "properties": {"barrier for holes": {"bar": "missed, with an error in a change of 0.63 eV, where 0.5 was allowed and predicting no change gives 1.03", "least_change_taken_as_resolved": "0.65 eV"}}, "failed": {"barrier for electrons": "an error in a change of 1.63 eV, against a bar of 0.50 and 1.60 for predicting no change"}}, "known_limit": "Against 12 measured cases on GaN and SiC, ten of this method's conduction edges were within about 0.8 eV, as often high as low. MgO's was about 3 eV too low, and that of an oxide of Al and Ti 1.5 eV too high. So a change in the barrier for electrons between insulators was no better than predicting none.", "caveats": ["By our own rule, a cell is partly crystallised if its cations' strongest Bragg peak is over half a perfect crystal's. Glassy ones have 0.15 to 0.4 of it, and some lie between.", "The hybrid's gaps of these glasses can miss those of real films by about 2 eV either way. Silica's is 9.9 eV against a measured 8.9 (Afanas'ev and Stesmans, 2000), and MgO's barriers on GaN are 2.3 eV for holes and 0.1 for electrons, against a measured 1.2 and 2.8 (Supardan and colleagues, 2019)."], "why_null": "On GaN, this method put the conduction edge about 3 eV too low for MgO, and 1.5 eV too high for an oxide of Al and Ti, so it gives no barrier for electrons for insulators like those.", "against_photoemission": "This very pair wasn't compared. In the check's Al₀.₆₄Ti₀.₃₆O₁.₆₈ on GaN, the insulator's conduction edge over the channel's valence edge is 1.55 eV above one group's measured value, and the barrier for holes is 0.66 eV above one group's measured value. Nitrogen moves the valence edge, and this design may miss by another amount.", "quench_ps": 13.8, "partly_crystallised": false, "strongest_bragg_peak_of_the_cations": 0.282, "barriers_ev": {"electrons": null, "holes": 0.5}, "r2scan_gap_at_one_k_point_ev": 1.679, "largest_force_left_ev_angstrom": 0.058, "structure_from_learned_potential": {"lattice_angstrom": [[9.567, 5.524, 0.0], [-9.567, 5.524, 0.0], [0.0, 0.0, 45.822]], "sites_fractional": [["Ga", 0.001, 0.4992, 0.6101], ["Ga", 0.1645, 0.8287, 0.6092], ["Ga", 0.012, 0.0014, 0.6136], ["Ga", 0.1717, 0.3334, 0.6144], ["Ga", 0.3361, 0.6709, 0.6111], ["Ga", 0.335, 0.1667, 0.6123], ["Ga", 0.496, 0.4987, 0.6112], ["Ga", 0.6674, 0.8336, 0.6115], ["Ga", 0.5003, 0.9977, 0.6117], ["Ga", 0.668, 0.3328, 0.6114], ["Ga", 0.8289, 0.6632, 0.6123], ["Ga", 0.837, 0.1681, 0.613], ["N", 0.1673, 0.6637, 0.5962], ["N", 0.3342, 0.9996, 0.5982], ["N", 0.1716, 0.1699, 0.598], ["N", 0.3313, 0.5009, 0.5982], ["N", 0.5042, 0.8362, 0.5972], ["N", 0.5023, 0.3345, 0.5985], ["N", 0.6638, 0.6661, 0.5977], ["N", 0.8398, 0.0009, 0.6008], ["N", 0.6691, 0.1654, 0.5984], ["N", 0.8321, 0.4991, 0.5978], ["N", 0.9951, 0.8296, 0.598], ["N", 0.004, 0.3308, 0.5987], ["Ga", 0.1669, 0.6661, 0.5546], ["Ga", 0.3338, 0.0004, 0.5555], ["Ga", 0.1673, 0.1675, 0.5558], ["Ga", 0.3323, 0.4997, 0.5557], ["Ga", 0.5005, 0.8337, 0.555], ["Ga", 0.5002, 0.3335, 0.5556], ["Ga", 0.6662, 0.6665, 0.5554], ["Ga", 0.8348, 0.0004, 0.5565], ["Ga", 0.6672, 0.1664, 0.5556], ["Ga", 0.833, 0.5003, 0.5553], ["Ga", 0.9985, 0.8329, 0.5555], ["Ga", 0.0012, 0.3326, 0.5559], ["N", 0.0, 0.5, 0.5417], ["N", 0.1667, 0.8333, 0.5417], ["N", 0.0, 0.0, 0.5417], ["N", 0.1667, 0.3333, 0.5417], ["N", 0.3333, 0.6667, 0.5417], ["N", 0.3333, 0.1667, 0.5417], ["N", 0.5, 0.5, 0.5417], ["N", 0.6667, 0.8333, 0.5417], ["N", 0.5, 0.0, 0.5417], ["N", 0.6667, 0.3333, 0.5417], ["N", 0.8333, 0.6667, 0.5417], ["N", 0.8333, 0.1667, 0.5417], ["Ga", 0.0, 0.5, 0.499], ["Ga", 0.1667, 0.8333, 0.499], ["Ga", 0.0, 0.0, 0.499], ["Ga", 0.1667, 0.3333, 0.499], ["Ga", 0.3333, 0.6667, 0.499], ["Ga", 0.3333, 0.1667, 0.499], ["Ga", 0.5, 0.5, 0.499], ["Ga", 0.6667, 0.8333, 0.499], ["Ga", 0.5, 0.0, 0.499], ["Ga", 0.6667, 0.3333, 0.499], ["Ga", 0.8333, 0.6667, 0.499], ["Ga", 0.8333, 0.1667, 0.499], ["N", 0.1667, 0.6667, 0.485], ["N", 0.3333, 1.0, 0.485], ["N", 0.1667, 0.1667, 0.485], ["N", 0.3333, 0.5, 0.485], ["N", 0.5, 0.8333, 0.485], ["N", 0.5, 0.3333, 0.485], ["N", 0.6667, 0.6667, 0.485], ["N", 0.8333, 1.0, 0.485], ["N", 0.6667, 0.1667, 0.485], ["N", 0.8333, 0.5, 0.485], ["N", 0.0, 0.8333, 0.485], ["N", 1.0, 0.3333, 0.485], ["Ga", 0.1667, 0.6667, 0.4423], ["Ga", 0.3333, 1.0, 0.4423], ["Ga", 0.1667, 0.1667, 0.4423], ["Ga", 0.3333, 0.5, 0.4423], ["Ga", 0.5, 0.8333, 0.4423], ["Ga", 0.5, 0.3333, 0.4423], ["Ga", 0.6667, 0.6667, 0.4423], ["Ga", 0.8333, 1.0, 0.4423], ["Ga", 0.6667, 0.1667, 0.4423], ["Ga", 0.8333, 0.5, 0.4423], ["Ga", 0.0, 0.8333, 0.4423], ["Ga", 1.0, 0.3333, 0.4423], ["N", 0.0, 0.5, 0.4283], ["N", 0.1667, 0.8333, 0.4283], ["N", 0.0, 0.0, 0.4283], ["N", 0.1667, 0.3333, 0.4283], ["N", 0.3333, 0.6667, 0.4283], ["N", 0.3333, 0.1667, 0.4283], ["N", 0.5, 0.5, 0.4283], ["N", 0.6667, 0.8333, 0.4283], ["N", 0.5, 0.0, 0.4283], ["N", 0.6667, 0.3333, 0.4283], ["N", 0.8333, 0.6667, 0.4283], ["N", 0.8333, 0.1667, 0.4283], ["Ga", 0.0, 0.5, 0.3856], ["Ga", 0.1667, 0.8333, 0.3856], ["Ga", 0.0, 0.0, 0.3856], ["Ga", 0.1667, 0.3333, 0.3856], ["Ga", 0.3333, 0.6667, 0.3856], ["Ga", 0.3333, 0.1667, 0.3856], ["Ga", 0.5, 0.5, 0.3856], ["Ga", 0.6667, 0.8333, 0.3856], ["Ga", 0.5, 0.0, 0.3856], ["Ga", 0.6667, 0.3333, 0.3856], ["Ga", 0.8333, 0.6667, 0.3856], ["Ga", 0.8333, 0.1667, 0.3856], ["N", 0.1667, 0.6667, 0.3716], ["N", 0.3333, 1.0, 0.3716], ["N", 0.1667, 0.1667, 0.3716], ["N", 0.3333, 0.5, 0.3716], ["N", 0.5, 0.8333, 0.3716], ["N", 0.5, 0.3333, 0.3716], ["N", 0.6667, 0.6667, 0.3716], ["N", 0.8333, 1.0, 0.3716], ["N", 0.6667, 0.1667, 0.3716], ["N", 0.8333, 0.5, 0.3716], ["N", 0.0, 0.8333, 0.3716], ["N", 1.0, 0.3333, 0.3716], ["H", 0.3333, 1.0, 0.3494], ["H", 0.1667, 0.1667, 0.3494], ["H", 0.3333, 0.5, 0.3494], ["H", 0.5, 0.8333, 0.3494], ["H", 0.6667, 0.6667, 0.3494], ["H", 0.6667, 0.1667, 0.3494], ["H", 0.8333, 0.5, 0.3494], ["H", 0.0, 0.8333, 0.3494], ["H", 1.0, 0.3333, 0.3494], ["Ga", 0.0049, 0.5088, 0.0012], ["Ga", 0.1686, 0.8389, 0.0003], ["Ga", 0.0032, 0.0055, 0.0009], ["Ga", 0.1706, 0.345, 0.9984], ["Ga", 0.3372, 0.676, 0.9978], ["Ga", 0.3433, 0.1798, 0.999], ["Ga", 0.5043, 0.5078, 0.9998], ["Ga", 0.6698, 0.8399, 0.0011], ["Ga", 0.5007, 0.0076, 0.0009], ["Ga", 0.6738, 0.3427, 0.0017], ["Ga", 0.8377, 0.6752, 0.0008], ["Ga", 0.8397, 0.1756, 0.9997], ["N", 0.1719, 0.6744, 0.014], ["N", 0.3336, 0.008, 0.0137], ["N", 0.1722, 0.1767, 0.0119], ["N", 0.3377, 0.5084, 0.0132], ["N", 0.5023, 0.8408, 0.0144], ["N", 0.5063, 0.3434, 0.0147], ["N", 0.6696, 0.6727, 0.0143], ["N", 0.8374, 0.0081, 0.0138], ["N", 0.6711, 0.1725, 0.0135], ["N", 0.8396, 0.5091, 0.0152], ["N", 0.0044, 0.84, 0.0151], ["N", 0.0048, 0.3414, 0.0144], ["Ga", 0.168, 0.6678, 0.0565], ["Ga", 0.3331, 0.001, 0.0565], ["Ga", 0.168, 0.1686, 0.0558], ["Ga", 0.3339, 0.5014, 0.056], ["Ga", 0.4996, 0.8335, 0.0566], ["Ga", 0.5005, 0.3348, 0.0568], ["Ga", 0.6668, 0.6669, 0.0567], ["Ga", 0.8338, 0.0011, 0.0566], ["Ga", 0.6675, 0.1672, 0.0566], ["Ga", 0.8345, 0.5014, 0.0572], ["Ga", 0.0007, 0.8338, 0.0571], ["Ga", 0.0011, 0.3344, 0.0567], ["N", 0.0, 0.5, 0.0706], ["N", 0.1667, 0.8333, 0.0706], ["N", 0.0, 0.0, 0.0706], ["N", 0.1667, 0.3333, 0.0706], ["N", 0.3333, 0.6667, 0.0706], ["N", 0.3333, 0.1667, 0.0706], ["N", 0.5, 0.5, 0.0706], ["N", 0.6667, 0.8333, 0.0706], ["N", 0.5, 0.0, 0.0706], ["N", 0.6667, 0.3333, 0.0706], ["N", 0.8333, 0.6667, 0.0706], ["N", 0.8333, 0.1667, 0.0706], ["Ga", 0.0, 0.5, 0.1134], ["Ga", 0.1667, 0.8333, 0.1134], ["Ga", 0.0, 0.0, 0.1134], ["Ga", 0.1667, 0.3333, 0.1134], ["Ga", 0.3333, 0.6667, 0.1134], ["Ga", 0.3333, 0.1667, 0.1134], ["Ga", 0.5, 0.5, 0.1134], ["Ga", 0.6667, 0.8333, 0.1134], ["Ga", 0.5, 0.0, 0.1134], ["Ga", 0.6667, 0.3333, 0.1134], ["Ga", 0.8333, 0.6667, 0.1134], ["Ga", 0.8333, 0.1667, 0.1134], ["N", 0.1667, 0.6667, 0.1273], ["N", 0.3333, 1.0, 0.1273], ["N", 0.1667, 0.1667, 0.1273], ["N", 0.3333, 0.5, 0.1273], ["N", 0.5, 0.8333, 0.1273], ["N", 0.5, 0.3333, 0.1273], ["N", 0.6667, 0.6667, 0.1273], ["N", 0.8333, 1.0, 0.1273], ["N", 0.6667, 0.1667, 0.1273], ["N", 0.8333, 0.5, 0.1273], ["N", 0.0, 0.8333, 0.1273], ["N", 1.0, 0.3333, 0.1273], ["Ga", 0.1667, 0.6667, 0.17], ["Ga", 0.3333, 1.0, 0.17], ["Ga", 0.1667, 0.1667, 0.17], ["Ga", 0.3333, 0.5, 0.17], ["Ga", 0.5, 0.8333, 0.17], ["Ga", 0.5, 0.3333, 0.17], ["Ga", 0.6667, 0.6667, 0.17], ["Ga", 0.8333, 1.0, 0.17], ["Ga", 0.6667, 0.1667, 0.17], ["Ga", 0.8333, 0.5, 0.17], ["Ga", 0.0, 0.8333, 0.17], ["Ga", 1.0, 0.3333, 0.17], ["N", 0.0, 0.5, 0.184], ["N", 0.1667, 0.8333, 0.184], ["N", 0.0, 0.0, 0.184], ["N", 0.1667, 0.3333, 0.184], ["N", 0.3333, 0.6667, 0.184], ["N", 0.3333, 0.1667, 0.184], ["N", 0.5, 0.5, 0.184], ["N", 0.6667, 0.8333, 0.184], ["N", 0.5, 0.0, 0.184], ["N", 0.6667, 0.3333, 0.184], ["N", 0.8333, 0.6667, 0.184], ["N", 0.8333, 0.1667, 0.184], ["Ga", 0.0, 0.5, 0.2267], ["Ga", 0.1667, 0.8333, 0.2267], ["Ga", 0.0, 0.0, 0.2267], ["Ga", 0.1667, 0.3333, 0.2267], ["Ga", 0.3333, 0.6667, 0.2267], ["Ga", 0.3333, 0.1667, 0.2267], ["Ga", 0.5, 0.5, 0.2267], ["Ga", 0.6667, 0.8333, 0.2267], ["Ga", 0.5, 0.0, 0.2267], ["Ga", 0.6667, 0.3333, 0.2267], ["Ga", 0.8333, 0.6667, 0.2267], ["Ga", 0.8333, 0.1667, 0.2267], ["N", 0.1667, 0.6667, 0.2407], ["N", 0.3333, 1.0, 0.2407], ["N", 0.1667, 0.1667, 0.2407], ["N", 0.3333, 0.5, 0.2407], ["N", 0.5, 0.8333, 0.2407], ["N", 0.5, 0.3333, 0.2407], ["N", 0.6667, 0.6667, 0.2407], ["N", 0.8333, 1.0, 0.2407], ["N", 0.6667, 0.1667, 0.2407], ["N", 0.8333, 0.5, 0.2407], ["N", 0.0, 0.8333, 0.2407], ["N", 1.0, 0.3333, 0.2407], ["H", 0.3333, 1.0, 0.2629], ["H", 0.1667, 0.1667, 0.2629], ["H", 0.3333, 0.5, 0.2629], ["H", 0.5, 0.8333, 0.2629], ["H", 0.6667, 0.6667, 0.2629], ["H", 0.6667, 0.1667, 0.2629], ["H", 0.8333, 0.5, 0.2629], ["H", 0.0, 0.8333, 0.2629], ["H", 1.0, 0.3333, 0.2629], ["O", 0.5033, 0.1437, 0.704], ["N", 0.6864, 0.5101, 0.917], ["Al", 0.5546, 0.7938, 0.8866], ["Ti", 0.8719, 0.6556, 0.8152], ["O", 0.1745, 0.5547, 0.9143], ["O", 0.2064, 0.0339, 0.698], ["Ti", 0.8428, 0.3679, 0.6719], ["O", 0.7274, 0.9925, 0.7041], ["Al", 0.8989, 0.0679, 0.8254], ["O", 0.358, 0.6206, 0.7477], ["O", 0.0532, 0.7712, 0.7984], ["Ti", 0.6777, 0.6519, 0.9333], ["O", 0.9657, 0.9728, 0.8476], ["O", 0.3674, 0.1615, 0.7509], ["O", 0.6951, 0.4908, 0.8055], ["N", 0.3405, 0.7062, 0.6516], ["O", 0.6528, 0.8325, 0.9612], ["N", 0.9454, 0.8165, 0.6971], ["O", 0.7337, 0.152, 0.8709], ["Ti", 0.0627, 0.7613, 0.7581], ["Al", 0.0568, 0.2826, 0.7775], ["O", 0.4998, 0.507, 0.9578], ["Al", 0.7225, 0.2203, 0.7722], ["O", 0.7126, 0.9693, 0.8173], ["Al", 0.3578, 0.6823, 0.8332], ["O", 0.4218, 0.9408, 0.8116], ["O", 0.2025, 0.5305, 0.695], ["Ti", 0.4882, 0.8318, 0.6743], ["O", 0.5955, 0.9347, 0.9092], ["O", 0.4754, 0.65, 0.695], ["O", 0.6938, 0.3762, 0.9623], ["O", 0.4818, 0.9958, 0.9605], ["Ti", 0.1596, 0.6357, 0.6699], ["Ti", 0.5172, 0.8578, 0.9434], ["O", 0.1913, 0.046, 0.9201], ["O", 0.3963, 0.2076, 0.9601], ["O", 0.2388, 0.514, 0.8489], ["O", 0.962, 0.2396, 0.8367], ["N", 0.6619, 0.8131, 0.755], ["O", 0.9221, 0.4973, 0.815], ["O", 0.1396, 0.7939, 0.648], ["O", 0.7703, 0.6387, 0.6512], ["N", 0.8773, 0.6686, 0.8549], ["N", 0.4692, 0.6656, 0.8077], ["Al", 0.833, 0.8161, 0.7627], ["Al", 0.6408, 0.7996, 0.799], ["N", 0.2549, 0.8572, 0.7524], ["O", 0.9963, 0.6613, 0.9143], ["Al", 0.217, 0.181, 0.6746], ["O", 0.8525, 0.815, 0.9102], ["O", 0.1764, 0.3868, 0.9581], ["Al", 0.9026, 0.4206, 0.7367], ["O", 0.4286, 0.8019, 0.8628], ["Ti", 0.8807, 0.1384, 0.6906], ["Al", 0.3217, 0.4736, 0.6804], ["Ti", 0.3503, 0.0335, 0.9327], ["O", 0.9069, 0.2863, 0.7633], ["Al", 0.0445, 0.9843, 0.7167], ["Ti", 0.0014, 0.3542, 0.938], ["O", 0.3658, 0.1801, 0.6527], ["Al", 0.5286, 0.6358, 0.7336], ["O", 0.6641, 0.3041, 0.6528], ["Al", 0.2346, 0.8644, 0.8139], ["O", 0.1892, 0.2511, 0.7596], ["O", 0.5129, 0.1991, 0.914], ["O", 0.7115, 0.377, 0.864], ["N", 0.312, 0.8735, 0.9125], ["Al", 0.7429, 0.3792, 0.8257], ["Al", 0.3491, 0.9088, 0.8739], ["Ti", 0.9951, 0.8436, 0.94], ["Al", 0.6149, 0.9312, 0.735], ["O", 0.6427, 0.8187, 0.6529], ["O", 0.0516, 0.5875, 0.7465], ["Al", 0.1884, 0.705, 0.9349], ["N", 0.3392, 0.6861, 0.9563], ["O", 0.8825, 0.2168, 0.9602], ["Ti", 0.4208, 0.0424, 0.7359], ["Al", 0.6649, 0.4843, 0.7667], ["N", 0.6713, 0.2097, 0.8096], ["Al", 0.103, 0.8864, 0.6735], ["O", 0.0332, 0.1248, 0.7], ["O", 0.1608, 0.7458, 0.6992], ["O", 0.2099, 0.9028, 0.8522], ["N", 0.8292, 0.6502, 0.7524], ["O", 0.8934, 0.2953, 0.7069], ["Ti", 0.8338, 0.6418, 0.7109], ["Al", 0.6198, 0.2108, 0.8834], ["Ti", 0.2675, 0.7147, 0.7296], ["O", 0.2032, 0.3254, 0.6545], ["Ti", 0.1827, 0.205, 0.9039], ["O", 0.6521, 0.6038, 0.7076], ["N", 0.0333, 0.268, 0.9003], ["Al", 0.5025, 0.1564, 0.6668], ["O", 0.8539, 0.4868, 0.7028], ["N", 0.9882, 0.4914, 0.651], ["N", 0.0237, 0.934, 0.7544], ["O", 0.7295, 0.3676, 0.7544], ["O", 0.8468, 0.1904, 0.6542], ["O", 0.1701, 0.4451, 0.7937], ["Ti", 0.888, 0.5266, 0.8848], ["Al", 0.3548, 0.5307, 0.939], ["Ti", 0.8432, 0.8083, 0.8699], ["O", 0.5103, 0.6701, 0.9154], ["O", 0.9966, 0.9758, 0.9613], ["O", 0.4759, 0.5111, 0.6519], ["O", 0.4843, 0.0759, 0.8622], ["N", 0.307, 0.3951, 0.9072], ["O", 0.797, 0.7801, 0.8015], ["Al", 0.1329, 0.082, 0.7784], ["O", 0.0009, 0.519, 0.96], ["Al", 0.0867, 0.5024, 0.8262], ["O", 0.2142, 0.1752, 0.8672], ["Ti", 0.5861, 0.0482, 0.8302], ["Ti", 0.6322, 0.6538, 0.6691], ["Al", 0.9122, 0.2647, 0.8713], ["Ti", 0.192, 0.4493, 0.8869], ["Al", 0.8447, 0.5179, 0.9425], ["O", 0.6743, 0.7799, 0.8637], ["O", 0.2057, 0.0395, 0.8082], ["O", 0.1582, 0.832, 0.9587], ["N", 0.4443, 0.8624, 0.7136], ["Al", 0.3585, 0.5376, 0.7813], ["O", 0.5995, 0.0664, 0.7533], ["O", 0.8588, 0.3911, 0.9146], ["Al", 0.1563, 0.03, 0.8452], ["N", 0.4891, 0.4765, 0.7575], ["O", 0.9965, 0.1124, 0.793], ["O", 0.209, 0.6893, 0.8207], ["Al", 0.352, 0.3099, 0.7399], ["O", 0.9955, 0.4592, 0.8655], ["O", 0.0849, 0.0184, 0.6507], ["N", 0.845, 0.6823, 0.9594], ["O", 0.5055, 0.0043, 0.653], ["Al", 0.5473, 0.343, 0.9397], ["O", 0.322, 0.332, 0.702]]}, "structure_after_r2scan": {"lattice_angstrom": [[9.567, 5.524, 0.0], [-9.567, 5.524, 0.0], [0.0, 0.0, 45.822]], "sites_fractional": [["Ga", 0.9977, 0.4949, 0.6108], ["Ga", 0.1614, 0.8251, 0.6105], ["Ga", 0.0068, 0.9997, 0.6122], ["Ga", 0.1687, 0.3294, 0.6145], ["Ga", 0.3321, 0.6675, 0.6121], ["Ga", 0.3328, 0.163, 0.6123], ["Ga", 0.4928, 0.4956, 0.6115], ["Ga", 0.6634, 0.829, 0.612], ["Ga", 0.4982, 0.9942, 0.6124], ["Ga", 0.6644, 0.329, 0.6124], ["Ga", 0.8247, 0.6583, 0.612], ["Ga", 0.8338, 0.1647, 0.6131], ["N", 0.1638, 0.6611, 0.5968], ["N", 0.3312, 0.9953, 0.5986], ["N", 0.1703, 0.1673, 0.5978], ["N", 0.3283, 0.4981, 0.5984], ["N", 0.5006, 0.8325, 0.5976], ["N", 0.4999, 0.3315, 0.5988], ["N", 0.6604, 0.6628, 0.5975], ["N", 0.8348, 0.9972, 0.6003], ["N", 0.6661, 0.1627, 0.5987], ["N", 0.8289, 0.4943, 0.598], ["N", 0.9927, 0.8264, 0.5982], ["N", 0.0015, 0.3274, 0.5988], ["Ga", 0.1666, 0.6658, 0.555], ["Ga", 0.3334, 0.9997, 0.5558], ["Ga", 0.1675, 0.1677, 0.5557], ["Ga", 0.3319, 0.4995, 0.5559], ["Ga", 0.5, 0.8333, 0.5554], ["Ga", 0.5003, 0.3334, 0.5558], ["Ga", 0.6658, 0.6663, 0.5554], ["Ga", 0.8337, 0.9998, 0.5564], ["Ga", 0.6668, 0.1661, 0.5559], ["Ga", 0.8326, 0.4994, 0.5555], ["Ga", 0.9986, 0.8323, 0.5557], ["Ga", 0.001, 0.3323, 0.5561], ["N", 0.0, 0.5, 0.5417], ["N", 0.1667, 0.8333, 0.5417], ["N", 0.0, 0.0, 0.5417], ["N", 0.1667, 0.3333, 0.5417], ["N", 0.3333, 0.6667, 0.5417], ["N", 0.3333, 0.1667, 0.5417], ["N", 0.5, 0.5, 0.5417], ["N", 0.6667, 0.8333, 0.5417], ["N", 0.5, 0.0, 0.5417], ["N", 0.6667, 0.3333, 0.5417], ["N", 0.8333, 0.6667, 0.5417], ["N", 0.8333, 0.1667, 0.5417], ["Ga", 0.0, 0.5, 0.499], ["Ga", 0.1667, 0.8333, 0.499], ["Ga", 0.0, 0.0, 0.499], ["Ga", 0.1667, 0.3333, 0.499], ["Ga", 0.3333, 0.6667, 0.499], ["Ga", 0.3333, 0.1667, 0.499], ["Ga", 0.5, 0.5, 0.499], ["Ga", 0.6667, 0.8333, 0.499], ["Ga", 0.5, 0.0, 0.499], ["Ga", 0.6667, 0.3333, 0.499], ["Ga", 0.8333, 0.6667, 0.499], ["Ga", 0.8333, 0.1667, 0.499], ["N", 0.1667, 0.6667, 0.485], ["N", 0.3333, 1.0, 0.485], ["N", 0.1667, 0.1667, 0.485], ["N", 0.3333, 0.5, 0.485], ["N", 0.5, 0.8333, 0.485], ["N", 0.5, 0.3333, 0.485], ["N", 0.6667, 0.6667, 0.485], ["N", 0.8333, 1.0, 0.485], ["N", 0.6667, 0.1667, 0.485], ["N", 0.8333, 0.5, 0.485], ["N", 0.0, 0.8333, 0.485], ["N", 1.0, 0.3333, 0.485], ["Ga", 0.1667, 0.6667, 0.4423], ["Ga", 0.3333, 1.0, 0.4423], ["Ga", 0.1667, 0.1667, 0.4423], ["Ga", 0.3333, 0.5, 0.4423], ["Ga", 0.5, 0.8333, 0.4423], ["Ga", 0.5, 0.3333, 0.4423], ["Ga", 0.6667, 0.6667, 0.4423], ["Ga", 0.8333, 1.0, 0.4423], ["Ga", 0.6667, 0.1667, 0.4423], ["Ga", 0.8333, 0.5, 0.4423], ["Ga", 0.0, 0.8333, 0.4423], ["Ga", 1.0, 0.3333, 0.4423], ["N", 0.0, 0.5, 0.4283], ["N", 0.1667, 0.8333, 0.4283], ["N", 0.0, 0.0, 0.4283], ["N", 0.1667, 0.3333, 0.4283], ["N", 0.3333, 0.6667, 0.4283], ["N", 0.3333, 0.1667, 0.4283], ["N", 0.5, 0.5, 0.4283], ["N", 0.6667, 0.8333, 0.4283], ["N", 0.5, 0.0, 0.4283], ["N", 0.6667, 0.3333, 0.4283], ["N", 0.8333, 0.6667, 0.4283], ["N", 0.8333, 0.1667, 0.4283], ["Ga", 0.0, 0.5, 0.3856], ["Ga", 0.1667, 0.8333, 0.3856], ["Ga", 0.0, 0.0, 0.3856], ["Ga", 0.1667, 0.3333, 0.3856], ["Ga", 0.3333, 0.6667, 0.3856], ["Ga", 0.3333, 0.1667, 0.3856], ["Ga", 0.5, 0.5, 0.3856], ["Ga", 0.6667, 0.8333, 0.3856], ["Ga", 0.5, 0.0, 0.3856], ["Ga", 0.6667, 0.3333, 0.3856], ["Ga", 0.8333, 0.6667, 0.3856], ["Ga", 0.8333, 0.1667, 0.3856], ["N", 0.1667, 0.6667, 0.3716], ["N", 0.3333, 1.0, 0.3716], ["N", 0.1667, 0.1667, 0.3716], ["N", 0.3333, 0.5, 0.3716], ["N", 0.5, 0.8333, 0.3716], ["N", 0.5, 0.3333, 0.3716], ["N", 0.6667, 0.6667, 0.3716], ["N", 0.8333, 1.0, 0.3716], ["N", 0.6667, 0.1667, 0.3716], ["N", 0.8333, 0.5, 0.3716], ["N", 0.0, 0.8333, 0.3716], ["N", 1.0, 0.3333, 0.3716], ["H", 0.3333, 1.0, 0.3494], ["H", 0.1667, 0.1667, 0.3494], ["H", 0.3333, 0.5, 0.3494], ["H", 0.5, 0.8333, 0.3494], ["H", 0.6667, 0.6667, 0.3494], ["H", 0.6667, 0.1667, 0.3494], ["H", 0.8333, 0.5, 0.3494], ["H", 0.0, 0.8333, 0.3494], ["H", 1.0, 0.3333, 0.3494], ["Ga", 0.0036, 0.5047, 0.0009], ["Ga", 0.1658, 0.8343, 0.0003], ["Ga", 0.0007, 0.0006, 0.0005], ["Ga", 0.1683, 0.3402, 0.9988], ["Ga", 0.3343, 0.6704, 0.998], ["Ga", 0.3428, 0.1762, 0.9982], ["Ga", 0.5017, 0.5051, 0.0005], ["Ga", 0.667, 0.8364, 0.0012], ["Ga", 0.4977, 0.0015, 0.0008], ["Ga", 0.6721, 0.3383, 0.0019], ["Ga", 0.8347, 0.6702, 0.0004], ["Ga", 0.8375, 0.1713, 0.9999], ["N", 0.1695, 0.6707, 0.0141], ["N", 0.3316, 0.0043, 0.0135], ["N", 0.1708, 0.1719, 0.0116], ["N", 0.3345, 0.5037, 0.0138], ["N", 0.4994, 0.836, 0.0146], ["N", 0.5048, 0.34, 0.0145], ["N", 0.6684, 0.6701, 0.0145], ["N", 0.8358, 0.0044, 0.0138], ["N", 0.6681, 0.1674, 0.0135], ["N", 0.8382, 0.505, 0.015], ["N", 0.0018, 0.8356, 0.0149], ["N", 0.0028, 0.3377, 0.0144], ["Ga", 0.1676, 0.6673, 0.0564], ["Ga", 0.3327, 0.0006, 0.0563], ["Ga", 0.1678, 0.168, 0.0555], ["Ga", 0.3333, 0.5008, 0.0562], ["Ga", 0.4992, 0.833, 0.0566], ["Ga", 0.5002, 0.3343, 0.0567], ["Ga", 0.6668, 0.6668, 0.0568], ["Ga", 0.8336, 0.0006, 0.0565], ["Ga", 0.6669, 0.1663, 0.0565], ["Ga", 0.8345, 0.5012, 0.057], ["Ga", 0.0003, 0.8332, 0.0569], ["Ga", 0.0008, 0.3341, 0.0566], ["N", 0.0, 0.5, 0.0706], ["N", 0.1667, 0.8333, 0.0706], ["N", 0.0, 0.0, 0.0706], ["N", 0.1667, 0.3333, 0.0706], ["N", 0.3333, 0.6667, 0.0706], ["N", 0.3333, 0.1667, 0.0706], ["N", 0.5, 0.5, 0.0706], ["N", 0.6667, 0.8333, 0.0706], ["N", 0.5, 0.0, 0.0706], ["N", 0.6667, 0.3333, 0.0706], ["N", 0.8333, 0.6667, 0.0706], ["N", 0.8333, 0.1667, 0.0706], ["Ga", 0.0, 0.5, 0.1134], ["Ga", 0.1667, 0.8333, 0.1134], ["Ga", 0.0, 0.0, 0.1134], ["Ga", 0.1667, 0.3333, 0.1134], ["Ga", 0.3333, 0.6667, 0.1134], ["Ga", 0.3333, 0.1667, 0.1134], ["Ga", 0.5, 0.5, 0.1134], ["Ga", 0.6667, 0.8333, 0.1134], ["Ga", 0.5, 0.0, 0.1134], ["Ga", 0.6667, 0.3333, 0.1134], ["Ga", 0.8333, 0.6667, 0.1134], ["Ga", 0.8333, 0.1667, 0.1134], ["N", 0.1667, 0.6667, 0.1273], ["N", 0.3333, 1.0, 0.1273], ["N", 0.1667, 0.1667, 0.1273], ["N", 0.3333, 0.5, 0.1273], ["N", 0.5, 0.8333, 0.1273], ["N", 0.5, 0.3333, 0.1273], ["N", 0.6667, 0.6667, 0.1273], ["N", 0.8333, 1.0, 0.1273], ["N", 0.6667, 0.1667, 0.1273], ["N", 0.8333, 0.5, 0.1273], ["N", 0.0, 0.8333, 0.1273], ["N", 1.0, 0.3333, 0.1273], ["Ga", 0.1667, 0.6667, 0.17], ["Ga", 0.3333, 1.0, 0.17], ["Ga", 0.1667, 0.1667, 0.17], ["Ga", 0.3333, 0.5, 0.17], ["Ga", 0.5, 0.8333, 0.17], ["Ga", 0.5, 0.3333, 0.17], ["Ga", 0.6667, 0.6667, 0.17], ["Ga", 0.8333, 1.0, 0.17], ["Ga", 0.6667, 0.1667, 0.17], ["Ga", 0.8333, 0.5, 0.17], ["Ga", 0.0, 0.8333, 0.17], ["Ga", 1.0, 0.3333, 0.17], ["N", 0.0, 0.5, 0.184], ["N", 0.1667, 0.8333, 0.184], ["N", 0.0, 0.0, 0.184], ["N", 0.1667, 0.3333, 0.184], ["N", 0.3333, 0.6667, 0.184], ["N", 0.3333, 0.1667, 0.184], ["N", 0.5, 0.5, 0.184], ["N", 0.6667, 0.8333, 0.184], ["N", 0.5, 0.0, 0.184], ["N", 0.6667, 0.3333, 0.184], ["N", 0.8333, 0.6667, 0.184], ["N", 0.8333, 0.1667, 0.184], ["Ga", 0.0, 0.5, 0.2267], ["Ga", 0.1667, 0.8333, 0.2267], ["Ga", 0.0, 0.0, 0.2267], ["Ga", 0.1667, 0.3333, 0.2267], ["Ga", 0.3333, 0.6667, 0.2267], ["Ga", 0.3333, 0.1667, 0.2267], ["Ga", 0.5, 0.5, 0.2267], ["Ga", 0.6667, 0.8333, 0.2267], ["Ga", 0.5, 0.0, 0.2267], ["Ga", 0.6667, 0.3333, 0.2267], ["Ga", 0.8333, 0.6667, 0.2267], ["Ga", 0.8333, 0.1667, 0.2267], ["N", 0.1667, 0.6667, 0.2407], ["N", 0.3333, 1.0, 0.2407], ["N", 0.1667, 0.1667, 0.2407], ["N", 0.3333, 0.5, 0.2407], ["N", 0.5, 0.8333, 0.2407], ["N", 0.5, 0.3333, 0.2407], ["N", 0.6667, 0.6667, 0.2407], ["N", 0.8333, 1.0, 0.2407], ["N", 0.6667, 0.1667, 0.2407], ["N", 0.8333, 0.5, 0.2407], ["N", 0.0, 0.8333, 0.2407], ["N", 1.0, 0.3333, 0.2407], ["H", 0.3333, 1.0, 0.2629], ["H", 0.1667, 0.1667, 0.2629], ["H", 0.3333, 0.5, 0.2629], ["H", 0.5, 0.8333, 0.2629], ["H", 0.6667, 0.6667, 0.2629], ["H", 0.6667, 0.1667, 0.2629], ["H", 0.8333, 0.5, 0.2629], ["H", 0.0, 0.8333, 0.2629], ["H", 1.0, 0.3333, 0.2629], ["O", 0.4825, 0.1217, 0.7053], ["N", 0.6684, 0.4821, 0.9181], ["Al", 0.546, 0.7729, 0.8864], ["Ti", 0.8609, 0.6274, 0.8154], ["O", 0.1687, 0.5333, 0.9146], ["O", 0.1841, 0.0193, 0.6966], ["Ti", 0.8363, 0.354, 0.6721], ["O", 0.7002, 0.968, 0.7029], ["Al", 0.8922, 0.0388, 0.8239], ["O", 0.3491, 0.5933, 0.7477], ["O", 0.0408, 0.743, 0.7985], ["Ti", 0.6625, 0.6249, 0.9339], ["O", 0.9586, 0.9464, 0.8471], ["O", 0.3335, 0.1228, 0.7518], ["O", 0.6842, 0.4632, 0.8054], ["N", 0.3332, 0.6981, 0.6527], ["O", 0.6461, 0.8294, 0.9616], ["N", 0.9228, 0.8018, 0.6955], ["O", 0.7309, 0.1251, 0.8704], ["Ti", 0.055, 0.7345, 0.7585], ["Al", 0.0462, 0.2534, 0.7776], ["O", 0.494, 0.5105, 0.9596], ["Al", 0.7127, 0.1936, 0.7722], ["O", 0.7049, 0.9425, 0.8162], ["Al", 0.3464, 0.6544, 0.8327], ["O", 0.4119, 0.9115, 0.8118], ["O", 0.1987, 0.5207, 0.6957], ["Ti", 0.4822, 0.8216, 0.6753], ["O", 0.5829, 0.9154, 0.908], ["O", 0.4716, 0.6367, 0.6956], ["O", 0.6956, 0.3582, 0.9623], ["O", 0.4699, 0.9766, 0.9606], ["Ti", 0.1502, 0.6276, 0.6714], ["Ti", 0.5073, 0.8414, 0.9428], ["O", 0.1811, 0.0254, 0.9203], ["O", 0.3951, 0.1953, 0.9593], ["O", 0.2278, 0.4856, 0.8482], ["O", 0.9552, 0.2109, 0.8353], ["N", 0.653, 0.7875, 0.7545], ["O", 0.9098, 0.4691, 0.8156], ["O", 0.1319, 0.7897, 0.6495], ["O", 0.7605, 0.6221, 0.6502], ["N", 0.8632, 0.6396, 0.8554], ["N", 0.458, 0.6371, 0.8074], ["Al", 0.8263, 0.7923, 0.7628], ["Al", 0.6297, 0.7706, 0.7985], ["N", 0.248, 0.8303, 0.7543], ["O", 0.9847, 0.6383, 0.9138], ["Al", 0.213, 0.1719, 0.6739], ["O", 0.8435, 0.7946, 0.9099], ["O", 0.1703, 0.3735, 0.9584], ["Al", 0.8919, 0.3958, 0.7373], ["O", 0.4127, 0.7689, 0.8634], ["Ti", 0.8599, 0.1144, 0.6908], ["Al", 0.317, 0.4625, 0.6806], ["Ti", 0.3356, 0.003, 0.9331], ["O", 0.8958, 0.2579, 0.7633], ["Al", 0.0266, 0.9634, 0.7172], ["Ti", 0.9978, 0.3373, 0.9375], ["O", 0.3587, 0.1686, 0.6528], ["Al", 0.5217, 0.6101, 0.7337], ["O", 0.6566, 0.2926, 0.6539], ["Al", 0.2239, 0.8384, 0.8138], ["O", 0.1817, 0.232, 0.7592], ["O", 0.5098, 0.1665, 0.9138], ["O", 0.7029, 0.347, 0.8645], ["N", 0.2985, 0.8485, 0.9125], ["Al", 0.73, 0.351, 0.8259], ["Al", 0.3383, 0.8803, 0.8736], ["Ti", 0.9853, 0.8301, 0.9397], ["Al", 0.6002, 0.9034, 0.7355], ["O", 0.6362, 0.8069, 0.6529], ["O", 0.0425, 0.5581, 0.7483], ["Al", 0.1726, 0.6792, 0.9357], ["N", 0.3304, 0.6717, 0.9566], ["O", 0.8791, 0.2047, 0.9603], ["Ti", 0.4067, 0.0125, 0.7371], ["Al", 0.6564, 0.4586, 0.7664], ["N", 0.6587, 0.1818, 0.8095], ["Al", 0.0765, 0.8809, 0.6711], ["O", 0.0053, 0.103, 0.7039], ["O", 0.136, 0.7165, 0.7025], ["O", 0.1998, 0.8767, 0.8524], ["N", 0.8199, 0.6263, 0.7515], ["O", 0.8747, 0.272, 0.7071], ["Ti", 0.8258, 0.6247, 0.7102], ["Al", 0.6135, 0.1772, 0.8831], ["Ti", 0.2544, 0.6822, 0.7306], ["O", 0.1978, 0.3166, 0.6546], ["Ti", 0.1812, 0.1856, 0.9032], ["O", 0.6413, 0.5767, 0.7067], ["N", 0.0312, 0.2481, 0.8999], ["Al", 0.4935, 0.1432, 0.6681], ["O", 0.848, 0.469, 0.7036], ["N", 0.9839, 0.4827, 0.6517], ["N", 0.0176, 0.906, 0.7542], ["O", 0.7193, 0.3411, 0.7545], ["O", 0.8396, 0.1794, 0.6542], ["O", 0.1583, 0.4178, 0.7935], ["Ti", 0.8799, 0.499, 0.884], ["Al", 0.3461, 0.5164, 0.9393], ["Ti", 0.8342, 0.7848, 0.8698], ["O", 0.5026, 0.6534, 0.9156], ["O", 0.986, 0.9604, 0.9613], ["O", 0.4691, 0.5016, 0.652], ["O", 0.4776, 0.0447, 0.8619], ["N", 0.3029, 0.3766, 0.9074], ["O", 0.7857, 0.751, 0.8011], ["Al", 0.1405, 0.0605, 0.7764], ["O", 0.004, 0.5126, 0.9595], ["Al", 0.0767, 0.4753, 0.8254], ["O", 0.2083, 0.1522, 0.8665], ["Ti", 0.5773, 0.0188, 0.8294], ["Ti", 0.6279, 0.6423, 0.6694], ["Al", 0.9091, 0.237, 0.87], ["Ti", 0.1889, 0.4294, 0.8868], ["Al", 0.8425, 0.5047, 0.9421], ["O", 0.6663, 0.7596, 0.8637], ["O", 0.1999, 0.0108, 0.8078], ["O", 0.1518, 0.8202, 0.9586], ["N", 0.4271, 0.839, 0.7146], ["Al", 0.3472, 0.5072, 0.7813], ["O", 0.586, 0.0396, 0.7537], ["O", 0.8538, 0.3723, 0.9153], ["Al", 0.1495, 0.0058, 0.8446], ["N", 0.4809, 0.4493, 0.7571], ["O", 0.9931, 0.0829, 0.792], ["O", 0.1975, 0.6626, 0.8207], ["Al", 0.3411, 0.2849, 0.7395], ["O", 0.9868, 0.4315, 0.8654], ["O", 0.0693, 0.0169, 0.6501], ["N", 0.8371, 0.6653, 0.9591], ["O", 0.5012, 0.9955, 0.6536], ["Al", 0.5501, 0.3084, 0.9384], ["O", 0.3123, 0.3155, 0.7018]]}, "definitions": "The barrier for holes is the channel's valence edge less the insulator's, and that for electrons is the insulator's conduction edge less the channel's. By our own rule, the glass's valence edge passes over one filled level for every 20 anions, which in oxides usually puts it 0.2 to 0.7 eV under the highest, and with nitrogen can put it further. Its conduction edge passes over up to as many empty levels that are spread over fewer than ten atoms.", "run_times": ["r²SCAN and HSE06 on the channel's crystal (4 atoms): 11 s on 16 vCPUs (Intel Xeon).", "melt, quench and vibrations of the glass with PET-MAD, 6 runs (115 atoms): 2,244 to 2,670 s each on 4 vCPUs (AMD EPYC).", "r²SCAN relaxation of the glass in the DFT code, 6 runs (115 atoms): 169 to 391 s each on 16 vCPUs (AMD EPYC, Intel Xeon).", "levels of the glass in the DFT code, once with HSE06 and twice with dielectric-dependent PBE0, 6 runs (115 atoms): 301 to 462 s each on 16 vCPUs (AMD EPYC, Intel Xeon).", "melt and quench of the insulator on the channel with PET-MAD, 10 runs (303 atoms): 858 to 2,095 s each on 16 vCPUs (AMD EPYC, Intel Xeon).", "r²SCAN relaxation of the stack in the DFT code, 10 runs (393 atoms): 319 to 737 s each on 16 vCPUs (AMD EPYC, Intel Xeon)."]}